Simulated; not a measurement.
{"formula": "Na3SrEu2Sb2As", "space_group": "Amm2", "property": "Bader charges", "method": {"name": "r²SCAN+rVV10, with Bader's analysis of the density", "program": "our DFT code", "known_error": "In our tests on over 100 crystals, our DFT code's and VASP's mean charges of an element differed by 0.01 e in the median, and by about 0.3 e at most, in perchlorates, where our DFT code's match a calculation with all the electrons."}, "notes": ["A Bader charge is not an oxidation state: in a salt it's usually smaller, and in an alloy it also counts how the atoms share the space.", "Our own script averages the atoms' charges, and gives any maximum of the density on a bond between two like atoms of a non-metal or metalloid to those atoms.", "Electrons between the atoms, as in an electride, count as an atom's unless the density has a maximum there.", "The values leave out spin–orbit coupling.", "The remaining notes are on the crystal's structure and ground state.", "r²SCAN can make the volume of a compound of divalent Eu 5% too small."], "caution": "The crystal's structure or ground state is in some doubt; see the notes after the results.", "structure": {"cell": {"a": 4.711, "b": 13.92, "c": 7.981}, "sites": [["Na", "2a", 0, 0, 0], ["Na", "4d", 0, 0.1171, 0.352], ["Sr", "2b", 0.5, 0, 0.6402], ["Eu", "4e", 0.5, 0.2005, 0.0361], ["Sb", "4d", 0, 0.1688, 0.7369], ["As", "2b", 0.5, 0, 0.2295]], "relaxed_in": "r²SCAN+rVV10", "starting_structure": "a calculated one from the Open Quantum Materials Database"}, "values": {"mean_charges_e": {"Na": 0.77, "Sr": 1.37, "Eu": 1.26, "Sb": -2.04, "As": -2.12}, "mean_basin_volumes_Å3": {"Na": 10.2, "Sr": 22.4, "Eu": 25.0, "Sb": 53.8, "As": 51.0}}, "ground_state": {"method": "r²SCAN+rVV10", "program": "our DFT code", "energy_above_hull_meV_per_atom": 26, "magnetic_order": "ferromagnetic", "kind_of_order_is_decided_in_this_method": false}, "notes_on_the_results": {"notes": ["The remaining notes are on the crystal's structure and ground state.", "The magnetic order is undecided, since the lowest states are too close to rank with confidence.", "r²SCAN puts europium's filled 4f states too high, which often closes a gap, and then makes its magnetic order unreliable. In that functional the crystal's electrons nearly fill whole bands, so the real one may well be a semiconductor.", "Spin–orbit coupling takes the ground state's density of states at the Fermi level from 0.01 to 0.09 per eV per atom.", "r²SCAN+rVV10 can choose the wrong magnetic order in a metal."]}, "run_times": {"this_property": ["Our DFT code, r²SCAN+rVV10 single point with Bader charges (9 atoms, 360 k-points, spin-polarised): 2.0 min on 16 vCPUs (Intel Xeon)."]}}